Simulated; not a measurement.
{"material": "amorphous SiO₂/largely crystalline HfO₂ with an oxide layer of Bi, at 10.9×10¹⁴ cations/cm²", "family": "thinner and thicker dipole layers between amorphous silica and largely crystalline hafnia", "design": {"dopant": "Bi", "codopant": null, "share": 50, "cations": 12}, "added_cations_1e14_per_cm2": {"Bi": 10.88}, "method": "Learned potentials made this structure. NEP89 quenched the two films, and PET-MAD relaxed them, and then, with every mass set to 25 u, melted the middle of the stack at 5000 K, held it at 3200 K for 4.5 ps, cooled it to 1400 K in 9 ps and then to 100 K, and relaxed it. r²SCAN at 500 eV (PAW, Γ point, dipole correction) then relaxed it for up to 12 steps, towards 0.12 eV/Å. Atoms tagged 0 stayed where the potentials put them, and those tagged 2 moved as one body. The undoped stacks' and crystalline oxides' values were calculated beforehand in the DFT code, with the same PAW files. A threshold shift is the vacuum step of a blank, which is the same stack with a layer of HfO₂, less this stack's. The blank's layer has as many cations as this one. What HSE06 adds to the blank is taken from a blank with eight. No cell was tested for whether bonds still join the silica to the hafnia.", "check_against_measurements": "At this dose the method failed its check. With La, Al and Y, mean shifts from the blank were 0.37 V off, where predicting no shift gives 0.29, though the three came out in the measured order. From the stack with no layer, which wasn't the check's zero, they were 0.20 V off. The measured values were interpolated or scaled from other doses, and the other elements and quantities are unchecked at this one. No measured shift was compared for Bi.", "limits": "There is no silicon channel, gate metal or fixed charge, and the layer was put at the interface by hand. The potentials have no explicit long-range electrostatics. PET-MAD's energies favour large dipoles more than r²SCAN's do, so it probably exaggerates differences between layers. The slab's free faces can set its gap. The melt's height is fixed by an assumed volume for each oxide, which the added thickness mostly repeats.", "note": "This is one small glass. Its step scatters from glass to glass by 0.6 to 1.2 V, depending on the layer, so only the mean of many is a prediction. A state's shares are as the DFT code divides it among the atoms, and another division would give other shares.", "zero_of_the_shifts": "The blank only adds HfO₂ to HfO₂, which should shift nothing, yet its vacuum step lies 0.41 ± 0.05 V from that of the stack with no layer, for an unknown cause. So the zero of these shifts is unsure by about that much, and those from the blank were mostly more negative than the measured ones.", "threshold_shift_of_all_cells_V": {"mean": -0.987, "standard_error": 0.062, "cells": 127, "mean_from_the_stack_with_no_layer": -0.577}, "r2SCAN": {"vacuum_step_hafnia_less_silica_eV": -1.049, "slab_gap_eV": 3.469, "highest_filled_state_shares": {"O": 0.77, "Si": 0.0, "Hf": 0.04, "Bi": 0.18}, "lowest_empty_state_shares": {"O": 0.43, "Si": 0.01, "Hf": 0.05, "Bi": 0.51}, "threshold_shift_V": -0.559, "largest_force_left_eV_per_angstrom": 0.068, "dopants": {"Bi": {"effective_coordination_number": 3.79, "oxygen_bond_angstrom": 2.19, "share_of_its_oxygens_on_Si": 0.36, "share_of_its_oxygens_on_Hf": 0.58}}, "Si_O_Si_bridges": 40, "oxygens_on_one_Si": 16, "O_O_bonds": 0}, "structure_from_the_learned_potentials": {"cell_angstrom": [10.5, 10.5, 32.0], "elements": "O Si O O O O Si O O O Si O O O Si O O Si O Si O Si O O O Si O Si Si O Si Si O O O O Si O O O O O Si O O O O O Si Si Si Si O O O O O O O O Si O O Si Si Si O O Si O Si O Hf O O O Hf Hf Hf O O O Hf Hf O O O Hf Hf O O Hf O O O O Hf O O Hf Hf Hf O O O O O O Hf O Hf O O O O O Hf O Hf Hf O Hf O Hf O O O O O O Hf O Hf O O O O O Hf Hf O O O O Bi O Bi O O O Bi Bi O O O O O Bi O O Bi O Bi O O Bi Bi O Bi O O O Bi Bi", "tags": "101011110110010110111010100010111101110000100001001010100100000101101100222222211122122112121111122112221122211121212121212121212211221212111211111111111111111111111111111111", "positions_angstrom": [[5.772, 3.04, 11.709], [9.276, 6.598, 9.124], [1.296, 10.073, 10.478], [2.996, 5.014, 5.407], [9.114, 3.948, 10.863], [6.966, 8.861, 13.333], [9.946, 4.031, 19.07], [5.942, 1.245, 13.657], [1.563, 6.036, 7.138], [8.764, 6.465, 10.619], [10.424, 0.217, 11.08], [9.256, 2.443, 7.692], [2.486, 1.594, 9.132], [7.714, 3.237, 13.61], [8.118, 1.306, 7.581], [6.472, 9.924, 10.824], [1.965, 5.477, 13.592], [5.619, 5.34, 8.678], [3.428, 0.989, 11.406], [2.708, 0.286, 10.127], [0.72, 3.147, 18.635], [3.418, 9.474, 7.661], [9.623, 0.673, 15.118], [8.483, 7.932, 8.606], [5.746, 7.506, 11.401], [4.455, 5.193, 6.11], [5.246, 6.572, 5.748], [1.819, 4.564, 6.475], [6.779, 2.259, 12.718], [4.248, 5.209, 7.768], [10.448, 10.109, 14.196], [0.104, 3.35, 10.544], [3.991, 4.662, 15.165], [9.805, 5.553, 12.853], [0.328, 7.123, 9.071], [10.26, 10.298, 12.614], [5.962, 8.979, 12.05], [1.096, 4.112, 11.582], [0.644, 3.569, 8.979], [4.739, 2.2, 7.824], [10.146, 8.079, 6.697], [4.772, 8.794, 7.086], [5.712, 5.938, 11.698], [6.522, 4.073, 8.159], [7.016, 1.912, 6.547], [3.622, 9.763, 9.264], [6.17, 6.789, 8.206], [7.788, 1.468, 11.695], [5.922, 2.996, 7.068], [5.887, 7.631, 6.833], [7.628, 0.498, 10.424], [8.675, 8.676, 7.18], [0.146, 1.802, 10.907], [8.685, 10.321, 7.229], [9.099, 10.286, 10.26], [0.257, 4.085, 6.372], [2.465, 3.141, 6.996], [8.661, 3.23, 18.497], [2.119, 8.528, 7.514], [7.323, 1.287, 8.995], [10.026, 3.853, 7.825], [3.101, 0.407, 6.928], [5.366, 3.873, 5.808], [3.454, 4.749, 13.699], [0.922, 7.451, 7.577], [8.678, 5.291, 11.717], [7.149, 5.426, 12.235], [9.201, 5.213, 8.225], [0.648, 4.643, 13.102], [5.324, 5.27, 10.246], [3.167, 1.871, 7.676], [7.318, 8.254, 6.343], [9.786, 2.486, 25.063], [8.431, 9.49, 26.524], [3.18, 5.986, 26.534], [8.431, 5.985, 26.525], [9.799, 5.985, 25.056], [7.13, 4.233, 26.162], [9.799, 9.487, 25.055], [9.487, 7.651, 20.714], [3.564, 3.558, 18.026], [7.344, 8.376, 16.312], [1.884, 7.735, 26.163], [7.136, 7.736, 26.155], [6.556, 4.246, 20.77], [8.372, 0.75, 24.573], [5.981, 2.488, 26.591], [8.792, 9.745, 16.543], [0.394, 6.082, 21.14], [3.123, 4.228, 24.582], [1.694, 7.532, 20.578], [1.876, 0.738, 26.17], [9.323, 0.795, 20.535], [1.813, 4.724, 20.631], [10.102, 0.559, 17.753], [4.489, 5.569, 12.694], [5.445, 9.468, 21.108], [0.729, 2.486, 26.593], [5.652, 4.234, 24.778], [8.655, 0.732, 22.433], [2.835, 4.251, 22.422], [4.547, 5.986, 25.061], [0.403, 4.233, 24.78], [5.991, 5.991, 26.583], [6.788, 6.969, 21.663], [2.079, 2.352, 21.683], [3.135, 7.738, 24.579], [5.65, 0.74, 24.779], [4.534, 2.487, 25.07], [2.48, 1.09, 18.925], [2.983, 0.755, 22.498], [4.295, 5.746, 22.775], [5.992, 9.484, 26.585], [7.251, 9.654, 21.878], [5.662, 7.738, 24.767], [9.572, 9.489, 22.972], [7.129, 0.739, 26.162], [9.657, 2.423, 22.969], [4.546, 9.488, 25.063], [2.736, 7.886, 22.421], [3.172, 2.489, 26.551], [5.32, 5.827, 20.987], [8.373, 4.227, 24.574], [2.465, 3.018, 19.587], [0.739, 5.99, 26.587], [3.152, 6.69, 17.038], [3.18, 9.489, 26.535], [4.317, 2.537, 22.965], [0.403, 0.74, 24.78], [3.122, 0.75, 24.584], [5.568, 2.479, 21.155], [4.792, 6.27, 19.132], [1.878, 4.233, 26.17], [8.423, 2.488, 26.542], [9.77, 4.289, 20.689], [0.413, 7.737, 24.77], [5.268, 9.365, 19.015], [8.386, 7.738, 24.569], [8.394, 7.871, 22.389], [8.295, 1.267, 18.853], [4.27, 7.82, 21.08], [0.739, 9.483, 26.586], [1.899, 9.376, 17.283], [1.692, 6.074, 22.745], [8.296, 4.075, 22.309], [10.004, 8.077, 17.36], [8.479, 6.495, 17.571], [8.774, 5.378, 15.875], [1.53, 9.909, 14.58], [4.856, 9.872, 15.654], [3.986, 0.527, 13.829], [1.252, 7.954, 15.839], [1.845, 9.65, 22.297], [9.524, 6.115, 22.827], [4.37, 9.5, 22.939], [4.407, 0.711, 21.026], [0.236, 3.496, 14.15], [3.333, 7.901, 18.825], [9.804, 8.753, 14.881], [7.354, 0.738, 17.028], [4.608, 5.11, 17.147], [10.153, 5.583, 18.622], [3.819, 3.105, 11.07], [8.386, 9.604, 18.7], [6.419, 1.5, 19.54], [10.323, 9.327, 19.532], [5.283, 0.485, 17.636], [7.077, 2.026, 22.326], [8.955, 3.282, 15.287], [4.101, 3.904, 20.791], [4.508, 9.318, 12.732], [3.288, 3.248, 13.08], [1.541, 0.998, 17.062], [5.827, 8.11, 14.939]]}, "structure_after_r2SCAN": {"cell_angstrom": [10.5, 10.5, 32.0], "elements": "O Si O O O O Si O O O Si O O O Si O O Si O Si O Si O O O Si O Si Si O Si Si O O O O Si O O O O O Si O O O O O Si Si Si Si O O O O O O O O Si O O Si Si Si O O Si O Si O Hf O O O Hf Hf Hf O O O Hf Hf O O O Hf Hf O O Hf O O O O Hf O O Hf Hf Hf O O O O O O Hf O Hf O O O O O Hf O Hf Hf O Hf O Hf O O O O O O Hf O Hf O O O O O Hf Hf O O O O Bi O Bi O O O Bi Bi O O O O O Bi O O Bi O Bi O O Bi Bi O Bi O O O Bi Bi", "tags": "101011110110010110111010100010111101110000100001001010100100000101101100222222211122122112121111122112221122211121212121212121212211221212111211111111111111111111111111111111", "positions_angstrom": [[5.876, 3.022, 11.756], [9.276, 6.598, 9.124], [1.335, 10.064, 10.442], [2.996, 5.014, 5.407], [9.179, 3.944, 10.882], [7.165, 8.839, 13.273], [10.535, 4.005, 18.922], [6.169, 1.262, 13.725], [1.563, 6.036, 7.138], [8.795, 6.454, 10.624], [10.484, 0.215, 11.06], [9.256, 2.443, 7.692], [2.486, 1.594, 9.132], [7.909, 3.256, 13.571], [8.118, 1.306, 7.581], [6.554, 9.917, 10.809], [2.073, 5.473, 13.577], [5.619, 5.34, 8.678], [3.491, 0.959, 11.402], [2.738, 0.295, 10.13], [1.313, 3.08, 18.588], [3.418, 9.474, 7.661], [9.854, 0.61, 15.063], [8.483, 7.932, 8.606], [5.834, 7.496, 11.394], [4.455, 5.193, 6.11], [5.246, 6.572, 5.748], [1.819, 4.564, 6.475], [6.939, 2.268, 12.727], [4.248, 5.209, 7.768], [10.693, 10.066, 14.14], [0.163, 3.349, 10.551], [4.026, 4.572, 15.191], [9.917, 5.547, 12.834], [0.328, 7.123, 9.071], [10.373, 10.246, 12.583], [6.098, 8.959, 12.045], [1.194, 4.125, 11.538], [0.644, 3.569, 8.979], [4.739, 2.2, 7.824], [10.146, 8.079, 6.697], [4.772, 8.794, 7.086], [5.788, 5.932, 11.71], [6.522, 4.073, 8.159], [7.016, 1.912, 6.547], [3.622, 9.763, 9.264], [6.17, 6.789, 8.206], [7.896, 1.465, 11.671], [5.922, 2.996, 7.068], [5.887, 7.631, 6.833], [7.694, 0.498, 10.409], [8.675, 8.676, 7.18], [0.214, 1.806, 10.933], [8.685, 10.321, 7.229], [9.167, 10.304, 10.215], [0.257, 4.085, 6.372], [2.465, 3.141, 6.996], [9.242, 3.197, 18.376], [2.119, 8.528, 7.514], [7.323, 1.287, 8.995], [10.026, 3.853, 7.825], [3.101, 0.407, 6.928], [5.366, 3.873, 5.808], [3.55, 4.723, 13.706], [0.922, 7.451, 7.577], [8.751, 5.285, 11.737], [7.223, 5.421, 12.256], [9.201, 5.213, 8.225], [0.765, 4.639, 13.065], [5.379, 5.264, 10.257], [3.167, 1.871, 7.676], [7.318, 8.254, 6.343], [10.458, 2.423, 25.001], [9.103, 9.427, 26.462], [3.853, 5.923, 26.471], [9.103, 5.922, 26.463], [10.471, 5.922, 24.994], [7.802, 4.17, 26.1], [10.471, 9.424, 24.992], [10.048, 7.566, 20.63], [4.148, 3.505, 17.974], [7.665, 8.343, 16.289], [2.556, 7.673, 26.101], [7.808, 7.674, 26.092], [7.192, 4.285, 20.795], [9.045, 0.687, 24.511], [6.653, 2.425, 26.529], [9.133, 9.671, 16.503], [1.018, 6.032, 21.111], [3.795, 4.165, 24.52], [2.263, 7.477, 20.507], [2.548, 0.675, 26.108], [9.894, 0.763, 20.432], [2.403, 4.635, 20.614], [10.571, 0.524, 17.662], [4.596, 5.576, 12.745], [6.138, 9.259, 21.102], [1.401, 2.423, 26.531], [6.324, 4.171, 24.716], [9.34, 0.678, 22.356], [3.486, 4.195, 22.373], [5.219, 5.923, 24.999], [1.075, 4.171, 24.718], [6.663, 5.928, 26.521], [7.263, 7.221, 21.475], [2.773, 2.268, 21.62], [3.807, 7.675, 24.517], [6.323, 0.677, 24.716], [5.206, 2.424, 25.008], [3.074, 1.022, 18.838], [3.693, 0.681, 22.427], [4.95, 5.693, 22.704], [6.664, 9.422, 26.522], [7.912, 9.672, 21.902], [6.334, 7.675, 24.705], [10.247, 9.411, 22.89], [7.802, 0.676, 26.1], [10.354, 2.368, 22.893], [5.218, 9.425, 25.0], [3.347, 7.833, 22.389], [3.844, 2.426, 26.489], [5.913, 5.816, 20.88], [9.046, 4.164, 24.512], [3.063, 2.959, 19.54], [1.412, 5.927, 26.525], [3.625, 6.69, 16.987], [3.852, 9.426, 26.473], [4.988, 2.496, 22.906], [1.075, 0.678, 24.717], [3.794, 0.687, 24.522], [6.208, 2.456, 21.121], [5.317, 6.21, 19.025], [2.55, 4.17, 26.107], [9.095, 2.425, 26.48], [10.342, 4.333, 20.525], [1.085, 7.674, 24.708], [5.867, 9.334, 19.028], [9.058, 7.675, 24.507], [9.012, 7.862, 22.318], [8.835, 1.254, 18.771], [4.779, 7.737, 20.984], [1.411, 9.42, 26.524], [2.297, 9.343, 17.218], [2.322, 6.012, 22.71], [8.975, 4.001, 22.248], [10.408, 8.033, 17.296], [8.941, 6.382, 17.521], [9.057, 5.289, 15.802], [1.787, 9.928, 14.497], [5.15, 9.87, 15.662], [4.228, 0.51, 13.92], [1.622, 7.955, 15.764], [2.514, 9.609, 22.248], [10.137, 6.088, 22.762], [5.03, 9.376, 22.886], [5.162, 0.616, 21.025], [0.399, 3.443, 14.07], [3.875, 7.883, 18.773], [10.138, 8.682, 14.842], [7.798, 0.718, 17.012], [5.03, 5.088, 16.987], [10.731, 5.503, 18.338], [3.931, 3.049, 11.075], [8.853, 9.578, 18.666], [6.949, 1.621, 19.402], [10.829, 9.247, 19.39], [5.746, 0.511, 17.743], [7.785, 2.01, 22.209], [9.168, 3.181, 15.242], [4.727, 3.868, 20.714], [4.681, 9.324, 12.774], [3.382, 3.237, 13.064], [2.02, 0.964, 17.015], [6.11, 8.113, 14.948]]}, "run_times": ["melt and quench of 2 cells with the learned potential PET-MAD, 64 runs (174 atoms): 2,103 to 5,799 s each on 4 vCPUs (AMD EPYC, Intel Xeon).", "r²SCAN relaxation, 127 runs (174 atoms): 125 to 728 s each on 16 vCPUs (AMD EPYC, Intel Xeon).", "HSE06 single point, 4 runs (174 atoms): 515 to 901 s each on 16 vCPUs (AMD EPYC)."]}